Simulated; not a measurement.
{"formula": "VMoO2", "space_group": "Pc", "property": "vacancy", "of": {"defect": "Mo vacancy", "charge": 0}, "method": {"name": "r²SCAN+U (U = 1 eV on V and 2.7 eV on Mo) supercell, relaxed in a fixed cell", "program": "our DFT code", "known_error": ""}, "notes": ["It is in an antiferromagnetic supercell of 96 atoms that repeats every 10.5 Å.", "With a U, the energy of elemental Mo has a shift that is fitted to measured formation enthalpies.", "Only the neutral defect was calculated, though in a crystal with a gap a charged one may cost less.", "The remaining notes are on the crystal's structure and ground state.", "In r²SCAN+U, our DFT code puts Mo₂O₃, of which our lists have no measured sample, 0.2 eV per Mo below a mixture of Mo and MoO₂, with the metal at its fitted energy. VASP, whose U acts on other orbitals, puts it 0.1 eV above. So the energy of a reaction in which trivalent Mo changes its valence is unsure by a few tenths of an eV per Mo, which can bear on the energy above the hull.", "The gap in r²SCAN+U may be too narrow, but a U on Mo or W can also open a gap in a crystal that is really a metal.", "r²SCAN+U can choose the wrong magnetic order, or give one to a crystal that really has none.", "With a U, an order of the d orbitals can distort a crystal far more than it really does."], "caution": "Some of these results are doubtful; see the notes after them.", "values": {"formation_energy_with_its_atom_put_in_its_element_eV": 0.94, "element_as": "Mo's fitted energy", "change_of_net_moment_muB": 4.0}, "structure": {"cell": {"a": 6.547, "b": 3.053, "c": 5.258, "beta": 106.36}, "sites": [["V", "2a", 0, 0.2474, 0], ["Mo", "2a", 0.4992, 0.2992, 0.5022], ["O", "2a", 0.162, 0.2367, 0.3845], ["O", "2a", 0.837, 0.2738, 0.6134]], "relaxed_in": "r²SCAN+U (U = 1 eV on V and 2.7 eV on Mo)", "starting_structure": "a calculated one from the Alexandria database"}, "ground_state": {"method": "r²SCAN+U", "program": "our DFT code", "energy_above_hull_meV_per_atom": 243, "magnetic_order": "antiferromagnetic"}, "notes_on_the_results": {"notes": ["Relaxing moves the nearest atoms: 2 O by 0.08 Å outwards.", "The crystal's gap in r²SCAN+U is 0.19 eV, and the vacancy leaves 1.0 empty states in it, about 0.1 eV above the valence band (from −0.2 to 0.3 eV in this cell).", "If Mo's charge in the crystal is +2, as was assumed, its vacancy leaves two holes. A U can hold them on single atoms, so relaxations were started with them on chosen atoms, and with none chosen. In the lowest, no single atom with a U takes up much of them. Of the three starts, two ended in that state. The start with none chosen ended with them on no single atom with a U, 0.07 eV higher. No start put a hole on an anion. Other placements may be lower.", "A learned potential (PET-OMat) gave DFT its first guess. It also pushed the atoms around this vacancy to look for other minima, and the lowest that it reached in that way led DFT to a higher form. Also relaxed: the same site from a pushed guess, 0.83 eV higher (its largest move is Mo's 1.39 Å and its shortest new contact is Mo–O at 2.30 Å).", "The crystal lies above a mixture that has elemental Mo, so Mo's chemical potential in it may be above the element's, which would raise the energy by as much.", "The remaining notes are on the crystal's structure and ground state.", "The crystal's relaxation began in space group R-3m with 4 atoms in the primitive cell, and didn't keep that symmetry.", "The lowest calculated mixture of competing phases rests on the fitted energy of Mo, with which that metal's compounds are usually off by 0.1 eV for each of its atoms, and seldom by over 0.3. Alloys and other metal-rich compounds of Mo are left out in r²SCAN+U, and one of them might lower the mixture.", "A U works against bonds between atoms of Mo or W, and favours moments in their place: in our tests with r²SCAN, it removed the pairs of MoO₂'s measured structure, and took the real La₂Mo₂O₇ from 9 to 67 meV per atom above the hull. Here such atoms have moments and lie near enough to bond, so those moments, the structure and any gap may be false, and the crystal may seem more stable than it is."]}, "run_times": {"this_property": ["The learned potential PET-OMat, relaxations of a supercell with a vacancy (95 atoms, 1 defect position): 42 s on 16 vCPUs (AMD EPYC).", "Our DFT code, r²SCAN+U single point, 4 runs (spin-polarised): from 28 s (16 atoms, 216 k-points) to 20 min (95 atoms, 12 k-points) on 16 vCPUs, summing to 33 min.", "Our DFT code, r²SCAN+U single point (16 atoms, 72 k-points, spin-polarised): 53 s on 4 vCPUs (Intel Xeon).", "Our DFT code, r²SCAN+U relaxation in a fixed cell, 8 runs (12 k-points, spin-polarised): from 7.8 min (95 atoms, 8 steps) to 43 min (95 atoms, 13 steps) on 16 vCPUs, summing to 2.7 h.", "Together these used 53 vCPU-hours.", "Its runs, timed or not, include those on the perfect crystal, but not any shared ones behind its element's energy."]}}